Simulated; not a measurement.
{"kind": "a ferroelectric domain wall in a random alloy", "material": "Zn₀.₉₁₇Mg₀.₀₈₃O", "phase": "wurtzite (P6₃mc), whose non-polar parent has flat hexagonal layers. That phase is assumed, and needn't be the stable one, nor switch in practice", "condition": "on its own relaxed lattice", "wall": "180° wall on (21-30), an IDB* with a kink every 2½ cells, whose step moves those kinks", "method": "Plane-wave PAW DFT at 0 K, with no applied field and no zero-point energy, in the DFT code, whose builds are named with the runs below. The main method is r²SCAN+rVV10, on whose forces the structures were relaxed. The periodic cell has 216 sites and two walls, and is 29 Å long. It holds one random arrangement (number 1), with the guests spread evenly over the planes, and its lattice is the single domain's, relaxed in the host's shape. The wall's energy is the mean of four walls, from two cells in which the domains have changed places, so that the alloy's local preference for either domain cancels. One wall was then put at four places, 1.1 Å apart, which climbing elastic bands join. The learned potential PET-MAD proposed starts and steps. It relaxed 6 shaken copies of each single domain, 11 of each place of the wall and several starting paths for each band, and DFT tried the lowest. A copy of a single domain in which a row had reversed wasn't counted, though in a rich alloy one can be lower. The values in r²SCAN, PBEsol, LDA and HSE06 are single points on the main method's structures, stretched as each one's lattice of the pure host is, which tend to agree better than separate relaxations would. In a rich alloy the pure host's stretch leaves the other methods under stress. The DFT code's energies are on a shifted 2×2×1 k-mesh, at a cutoff of 540 eV (510 in HSE06). Its search for lower electronic states was on for each of those points, which were closed shells, without spin. Each step reverses only two columns, so its barrier goes by the few cations in those, and no mean is given.", "numerical_checks": "One arrangement in a small cell is only a sample. Along one series of AlScN the wall's energy strayed from a smooth trend by up to about 20%. Barriers hold only for the cell that is named, since in AlN eight lone defects' effects on one changed by 100% of their mean size, on average, in a cell of twice the area.", "series": ["The 180° wall on (21-30), an IDB* with a kink every 2½ cells, whose step moves those kinks, in ZnO alloyed with Mg, in arrangement 1, changing the share of its Zn that is replaced", "The 180° wall on (21-30), an IDB* with a kink every 2½ cells, whose step moves those kinks, in ZnO with about 8% of its Zn replaced, in arrangement 1, changing the guests"], "lab_check": "No measured barrier or binding energy was found, nor any directly measured wall energy, so those are unchecked. The main method met five of six marks on walls' structure and gap, which were set beforehand. At GaN's (10-10) wall one domain's Ga layers lie 7.5 pm along c from the other's N layers, against a measured 8 ± 1 (7% less), and the wall expands by 4.7 pm, against 0 ± 4, which is the miss (1.7% of the planes' spacing; Labat et al., doi:10.1021/acsnano.5b03857). That plane is lower than (11-20), as is seen. The gap there is unchanged within 0.4%, where luminescence suggests a fall of 0.55% (arXiv:1607.04036). That met its mark only barely, so small changes of a gap shouldn't be trusted. In GaN with 31% Sc, the steps between facing columns are 2% larger for the metals, and 15% smaller for N, than those imaged in a film that its authors modelled at that share (arXiv:2312.08645).", "wall_energy_mJ_per_m2": {"r²SCAN+rVV10": 204, "r²SCAN": 185, "PBEsol": 179, "LDA": 206, "HSE06": 162}, "agreement": "The methods agree on the sign of the wall's energy, and span 21% of the largest value.", "frame": "The wall lies in the xy plane, with the domain A above it and B below, and a step moves it upwards, so that B grows. From the non-polar parent, A's cations are shifted against its anions towards +x, and B's towards −x, and at a 90° wall both towards +z as well. A row is a line of atoms along x.", "steps": [{"band": 1, "cations_in_the_rows_that_reverse": {"Zn": 3, "Mg": 1}, "barrier_upwards_and_downwards_eV": {"r²SCAN+rVV10": [0.485, 0.488], "r²SCAN": [0.48, 0.483], "PBEsol": [0.471, 0.471], "LDA": [0.511, 0.511], "HSE06": [0.478, 0.481]}}, {"band": 2, "cations_in_the_rows_that_reverse": {"Zn": 3, "Mg": 1}, "barrier_upwards_and_downwards_eV": {"r²SCAN+rVV10": [0.488, 0.49], "r²SCAN": [0.483, 0.485], "PBEsol": [0.473, 0.475], "LDA": [0.512, 0.515], "HSE06": [0.48, 0.481]}}, {"band": 3, "cations_in_the_rows_that_reverse": {"Zn": 4}, "barrier_upwards_and_downwards_eV": {"r²SCAN+rVV10": [0.463, 0.471], "r²SCAN": [0.459, 0.467], "PBEsol": [0.462, 0.466], "LDA": [0.511, 0.51], "HSE06": [0.462, 0.469]}}], "in_r²SCAN+rVV10": {"lattice_Å": {"a": 3.229, "c": 5.188}, "shift_between_the_domains_as_a_share_of_the_pure_host's": 0.993, "wall's_area_in_the_cell_Å2": 88.6, "pure_host's_wall_energy_mJ_per_m2": 209, "bonds_and_charges": {"about": "An ion's neighbours are the counter-ions within 1.27 times the mean of its three shortest bonds.", "in_a_single_domain": {"Zn": {"ions_by_number_of_neighbours": {"4": 99}, "shortest_mean_longest_bond_Å": [1.961, 1.968, 1.978], "least_and_most_Bader_charge": [1.28, 1.29]}, "O": {"least_and_most_Bader_charge": [-1.49, -1.29]}, "Mg": {"ions_by_number_of_neighbours": {"4": 9}, "shortest_mean_longest_bond_Å": [1.953, 1.958, 1.969], "least_and_most_Bader_charge": [1.74, 1.74]}}, "within_2.9_Å_of_the_walls": {"Zn": {"ions_by_number_of_neighbours": {"4": 43}, "shortest_mean_longest_bond_Å": [1.928, 1.967, 2.036], "least_and_most_Bader_charge": [1.28, 1.29]}, "O": {"least_and_most_Bader_charge": [-1.5, -1.29]}, "Mg": {"ions_by_number_of_neighbours": {"4": 5}, "shortest_mean_longest_bond_Å": [1.93, 1.957, 1.996], "least_and_most_Bader_charge": [1.74, 1.74]}}}}, "gap_on_the_k-mesh,_which_misses_Γ,_in_a_single_domain_and_with_the_walls_eV": {"r²SCAN+rVV10": [2.23, 2.24], "HSE06": [3.47, 3.49]}, "structure_in_r²SCAN+rVV10": {"about": "The atoms within 2.9 Å of the plane where the domains were joined, in Å.", "cell": [[10.375, 0.0, 0.0], [0.0, 8.542, 0.0], [0.001, 3.041, 28.686]], "atoms": ["Zn -0.341 2.443 -2.848", "O 2.870 2.441 -2.871", "Zn 4.844 2.437 -2.859", "O 8.059 2.442 -2.858", "Zn 2.255 4.264 -2.496", "O 0.276 4.272 -2.503", "Zn 7.436 4.269 -2.497", "O 5.464 4.270 -2.504", "Zn -0.350 7.932 -1.788", "O 2.861 7.917 -1.807", "Zn 4.835 7.947 -1.793", "O 8.051 7.926 -1.794", "Zn 2.289 1.203 -1.489", "O 0.259 1.214 -1.460", "Zn 7.462 1.212 -1.477", "O 5.433 1.222 -1.460", "Zn -0.307 4.915 -0.757", "O 2.844 4.897 -0.749", "Zn 4.874 4.902 -0.755", "O 8.040 4.891 -0.749", "Mg 2.285 6.715 -0.388", "O 0.288 6.718 -0.397", "Zn 7.455 6.697 -0.401", "O 5.421 6.724 -0.380", "Zn 0.320 1.840 0.398", "O 2.355 1.814 0.383", "Mg 5.489 1.835 0.396", "O 7.483 1.826 0.396", "Zn 2.894 3.637 0.756", "O -0.264 3.647 0.749", "Zn 8.085 3.626 0.758", "O 4.926 3.648 0.752", "Zn 0.314 7.333 1.475", "O 2.342 7.310 1.469", "Zn 5.495 7.328 1.499", "O 7.520 7.321 1.460", "Zn 2.929 0.587 1.798", "O -0.281 0.615 1.794", "Zn 8.121 0.606 1.777", "O 4.906 0.614 1.797", "Zn 0.341 4.261 2.498", "O 2.313 4.274 2.505", "Zn 5.530 4.281 2.492", "O 7.505 4.273 2.505", "Mg 2.923 6.098 2.864", "O -0.267 6.098 2.864", "Zn 8.131 6.104 2.851", "O 4.885 6.095 2.870"]}, "run_times": ["r²SCAN+rVV10 relaxation of the unit cell, with starts or steps proposed by the learned potential PET-MAD, and its Berry phases (4 atoms): 22 s on 8 vCPUs (AMD EPYC).", "r²SCAN+rVV10 relaxations and elastic bands of a clean wall in the DFT code, with starts or steps proposed by the learned potential PET-MAD (108 atoms): 1,025 s on 8 vCPUs (AMD EPYC).", "r²SCAN+rVV10 single points, with a search for lower electronic states (108 atoms): 145 s on 8 vCPUs (AMD EPYC).", "r²SCAN+rVV10 relaxations of the alloy's two single domains, in the DFT code, with starts or steps proposed by the learned potential PET-MAD (216 atoms): 391 s on 16 vCPUs (AMD EPYC).", "r²SCAN+rVV10 relaxations of the alloy with the wall at one place, in the DFT code, with starts or steps proposed by the learned potential PET-MAD, 5 runs (216 atoms): 167 to 360 s each on 16 vCPUs (AMD EPYC, Intel Xeon, Intel Xeon 6975P-C).", "r²SCAN+rVV10 elastic bands of one step of the wall, in the DFT code, with starts or steps proposed by the learned potential PET-MAD, 3 runs (216 atoms): 1,011 to 1,644 s each on 16 vCPUs (AMD EPYC, AMD EPYC 9R45, Intel Xeon 6975P-C).", "r²SCAN+rVV10 single points, with a search for lower electronic states (216 atoms): 1,026 s on 16 vCPUs (Intel Xeon 6975P-C).", "r²SCAN relaxation of the unit cell, with starts or steps proposed by the learned potential PET-MAD, and its Berry phases (4 atoms): 23 s on 8 vCPUs (AMD EPYC).", "r²SCAN single points, with a search for lower electronic states (216 atoms): 1,144 s on 16 vCPUs (AMD EPYC 9755).", "PBEsol relaxation of the unit cell, with starts or steps proposed by the learned potential PET-MAD, and its Berry phases (4 atoms): 19 s on 8 vCPUs (AMD EPYC).", "PBEsol single points, with a search for lower electronic states (216 atoms): 566 s on 16 vCPUs (AMD EPYC).", "LDA relaxation of the unit cell, with starts or steps proposed by the learned potential PET-MAD, and its Berry phases (4 atoms): 22 s on 8 vCPUs (AMD EPYC).", "LDA single points, with a search for lower electronic states (216 atoms): 1,556 s on 16 vCPUs (Intel Xeon).", "HSE06 relaxation of the unit cell, with starts or steps proposed by the learned potential PET-MAD (4 atoms): 25 s on 8 vCPUs (AMD EPYC).", "HSE06 single points, with a search for lower electronic states (216 atoms): 5,858 s on 32 vCPUs (AMD EPYC)."]}